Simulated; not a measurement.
{"formula": "TlCeHgTe3", "space_group": "Cmcm", "property": "orbital make-up of the electronic states", "method": {"name": "r²SCAN+rVV10, with Löwdin's projections of the states", "program": "our DFT code", "known_error": "In our tests on 61 crystals, our DFT code and VASP agreed within 0.05 eV on a centre and 1 point on a share nine times in ten, but another choice of orbitals often changes a share by 10 to 60% of itself, and typically moves a centre by 0.1 eV, or by 0.3 for an early metal's d and 0.7 for a metal's p."}, "notes": ["Our DFT code projects the states on free atoms' orbitals, made orthogonal by Löwdin's method, and our own script averages over energy, so counts and shares are approximate.", "A shell's centre is the mean energy of the middle 80% of its filled states, over all its element's atoms, and its marks are the means around their 10% and 90% points. Its count includes its share of the bonds, so a formally empty shell has one too.", "Energies are from the valence-band top, and states are counted down to −12 eV, or −17 for Tl 6s, Tl 6p, Ce 5d, Hg 5d, Te 5s and Te 5p. A shell may have gaps between its marks, so its centre is a mean and needn't be a level. Weight in a distant band can pull a mark far out, and the centre too.", "The shares of the highest filled and the lowest empty state are means over any states that are degenerate with them. Those within 0.3 eV can differ, since a flatter band nearby can outweigh that state.", "The rest of the states lies in shells that aren't named, such as most elements' outer s, or in no orbital, as between the atoms. Most metals' empty p shells aren't projected on, so their neighbours' counts and shares take in part of that weight.", "The d shell of Ce is wide enough to take in part of the neighbours' states, so its weight in the filled states can be too high.", "The remaining notes are on the crystal's structure and ground state.", "r²SCAN leaves the 4f electron of trivalent Ce at the Fermi level, which can make an insulator a metal. A partly filled 4f shell has several states in r²SCAN, and a calculation can end in one that is up to 0.1 eV per atom above the lowest.", "r²SCAN+rVV10 can choose the wrong magnetic order, or give one to a crystal that really has none."], "caution": "The crystal's structure or ground state is in some doubt; see the notes after the results.", "structure": {"cell": {"a": 4.533, "b": 15.134, "c": 11.839}, "sites": [["Tl", "4c", 0, 0.2408, 0.25], ["Ce", "4a", 0, 0, 0], ["Hg", "4c", 0, 0.5351, 0.25], ["Te", "4c", 0, 0.9154, 0.25], ["Te", "8f", 0, 0.357, 0.5567]], "relaxed_in": "r²SCAN+rVV10", "starting_structure": "a calculated one from the Open Quantum Materials Database"}, "values": {"filled_shells": {"Tl 6s": {"electrons_per_atom": 1.9, "centre_eV": -5.21, "lower_mark_eV": -6.5, "upper_mark_eV": -1.7}, "Tl 6p": {"electrons_per_atom": 1.1, "centre_eV": null, "lower_mark_eV": null, "upper_mark_eV": -1.6}, "Ce 5d": {"electrons_per_atom": 1.9, "centre_eV": null, "lower_mark_eV": null, "upper_mark_eV": -1.4}, "Ce 4f": {"electrons_per_atom": 1.3, "centre_eV": -0.14, "lower_mark_eV": -1.4, "upper_mark_eV": 0.0}, "Hg 5d": {"electrons_per_atom": 9.9, "centre_eV": -7.51, "lower_mark_eV": -7.8, "upper_mark_eV": -7.1}, "Te 5s": {"electrons_per_atom": 1.8, "centre_eV": -11.0, "lower_mark_eV": -11.7, "upper_mark_eV": -8.0}, "Te 5p": {"electrons_per_atom": 4.5, "centre_eV": -2.24, "lower_mark_eV": -4.7, "upper_mark_eV": -1.1}}, "shares_within_0.3_eV_of_the_valence_band_top_percent": {"Ce 4f": 99}, "shares_within_0.3_eV_of_the_conduction_band_bottom_percent": {"Ce 4f": 78, "Te 5p": 6, "Tl 6p": 5, "Ce 5d": 4, "the rest": 6}, "shares_of_the_highest_filled_state_percent": {"Ce 4f": 99}, "shares_of_the_lowest_empty_state_percent": {"Ce 4f": 22, "Tl 6p": 19, "Te 5p": 19, "Te 5s": 6, "Tl 6s": 1, "Ce 5d": 1, "the rest": 32}}, "ground_state": {"method": "r²SCAN+rVV10", "program": "our DFT code", "energy_above_hull_meV_per_atom": 0, "magnetic_order": "antiferromagnetic"}, "notes_on_the_results": {"notes": ["Part of Tl 6p lies far down, among the s bands, which pull its lower mark down to −11.2 eV, and can pull its centre too, which comes out at −4.21 eV, so neither is given as a value.", "Part of Ce 5d lies far down, among the s bands, which pull its lower mark down to −9.7 eV, and can pull its centre too, which comes out at −3.06 eV, so neither is given as a value.", "These states are calculated without spin–orbit coupling, which would split Ce 4f, Hg 5d, Te 5p and Tl 6p.", "The remaining notes are on the crystal's structure and ground state.", "Beside the open 4f shell of trivalent Ce, the gap in r²SCAN+rVV10 usually opens at the 4f levels, and one of this size was typically a third of HSE06's in our tests."]}, "run_times": {"this_property": ["Our DFT code, r²SCAN+rVV10 single point with density of states (24 atoms, 48 k-points, 280-point k-mesh for the density of states, spin-polarised): 16 min on 16 vCPUs (Intel Xeon)."]}}